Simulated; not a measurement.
{"formula": "BaAg2SnS4", "space_group": "I222", "property": "the gap and the moments in a hybrid functional", "method": {"name": "a hybrid functional, starting from the crystal as relaxed in r²SCAN", "program": "dft", "settings": {"hybrid": "r2SCAN0"}, "run_in": "r²SCAN0", "as_run": ["The DFT code calculated the crystal as relaxed in r²SCAN, with no atom moved, in r²SCAN0, which has 25% exact exchange at every range, with the rest of exchange and correlation from r²SCAN."], "in_general": "Bands and any moments are made self-consistent in the hybrid from the ground state's magnetic order, with atoms held and without spin–orbit coupling. The less a crystal screens, the more exact exchange it needs. In our tests against 125 nonmagnetic solids' measured gaps, HSE06 was mostly nearer where PBE0 gave under 5 eV, which averaged 0.5 too wide. PBE0 was nearer above. Beyond 6.5 eV both fell short. The DFT code gives the levels and the moments, and our own scripts find the band edges among them."}, "notes": ["The DFT code calculated the crystal as relaxed in r²SCAN, with no atom moved, in r²SCAN0, which has 25% exact exchange at every range, with the rest of exchange and correlation from r²SCAN."], "structure": {"cell": {"a": 6.862, "b": 7.232, "c": 8.188}, "sites": [["Ag", "4i", 0, 0, 0.3134], ["Ba", "2b", 0.5, 0, 0], ["Sn", "2d", 0, 0.5, 0], ["S", "8k", 0.2031, 0.3088, 0.1701]], "relaxed_in": "r²SCAN", "starting_structure": "a measured one from the Crystallography Open Database"}, "values": {"band_gap_by_r²SCAN0_in_eV": 2.3}, "notes_on_the_results": {"notes": ["Band gap (r²SCAN0): 2.30 eV, indirect, from the zone-boundary point k = (0, 0, 1) to Γ. The least direct gap is 2.83 eV, at the zone-boundary point k = (0, 0, 1). r²SCAN's own gap is 0.82 eV, and its least direct gap is 1.30 eV. Here k is in the reciprocal axes of the conventional cell."]}, "run_times": {"this_calculation": ["r²SCAN0 single point (8 atoms, 96 k-points): 20 s on 16 vCPUs (AMD EPYC)."]}}